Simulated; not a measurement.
{"formula": "K6SbO5Br", "space_group": "F-43m", "property": "band gap", "method": {"name": "HSE06, without phonons or spin–orbit coupling, but for the values that name the coupling", "program": "dft", "known_error": "In our tests on 31 oxides and halides of Zn, Cd, Ga, In, Ge, Sn or Sb, HSE06's gap was nearly always narrower than the measured one, by 0.55 eV on average."}, "notes": ["The change that spin–orbit coupling makes to the gap is from HSE06 made self-consistent with it."], "values": {"band_gap_eV": 2.53, "gap_type": "indirect, but nearly direct", "valence_top_at": "L", "conduction_bottom_at": "Γ", "least_direct_gap_eV": 2.55, "least_direct_gap_at": "Γ", "band_gap_with_spin_orbit_eV": 2.52, "least_direct_gap_with_spin_orbit_eV": 2.54}, "structure": {"cell": {"a": 10.864}, "sites": [["K", "24f", 0.2366, 0, 0], ["Sb", "4c", 0.25, 0.25, 0.25], ["O", "4a", 0, 0, 0], ["O", "16e", 0.3501, 0.3501, 0.3501], ["Br", "4d", 0.75, 0.75, 0.75]], "relaxed_in": "r²SCAN+rVV10", "starting_structure": "a calculated one, made by putting other elements into a structure from the Materials Project or the Crystallography Open Database and relaxing it with the learned potential PET-OMat"}, "ground_state": {"method": "r²SCAN+rVV10", "program": "dft", "energy_above_hull_meV_per_atom": 79, "band_gap_eV": 1.52, "band_gap_with_spin_orbit_eV": 1.51, "magnetic_order": "none"}, "run_times": {"this_property": ["HSE06 single point with band energies, 2 runs (13 atoms): 12 s (3×3×3 k-mesh, bands at 3 k-points) and 19 s (16 k-points, bands at 1 k-point) on 16 vCPUs.", "HSE06+SOC single point with band energies (13 atoms, 16 k-points, bands at 1 k-point): 46 s on 16 vCPUs (AMD EPYC).", "Together these used 21 vCPU-minutes."]}}